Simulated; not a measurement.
{"formula": "MgAl2O4", "space_group": "Fd-3m", "property": "core-level binding energy in X-ray photoemission", "of": {"line": "Mg 2p3/2"}, "method": {"name": "HSE06 without the valence electrons' spin–orbit coupling, with a core electron taken out of one atom in a supercell of 112 atoms, and the valence electrons relaxed (ΔSCF)", "program": "dft", "known_error": "In our tests without moments, this calculation in HSE06 missed 25 measured lines of B to Ti by 0.45 eV on average, mostly on the low side."}, "notes": ["The hole leaves the supercell charged. The DFT code adds 0.70 eV for its periodic images, with the electrons' permittivity of 2.9 that it gives in r²SCAN.", "Counted from the valence band's top, an energy tells as much of that top as of the atom's charge, and a spectrum that is counted from the Fermi level would lie higher.", "The energies are the calculation's own, with no measured line to set their scale. In the supercell, the DFT code's search for a lower state of the electrons was off. Satellites, vibrations and surfaces are left out.", "The remaining notes are on the crystal's structure and ground state.", "The gap in r²SCAN is typically 20 to 30% too narrow, by our tests."], "structure": {"origin_choice": 2, "cell": {"a": 8.085}, "sites": [["Mg", "8a", 0.125, 0.125, 0.125], ["Al", "16d", 0.5, 0.5, 0.5], ["O", "32e", 0.2636, 0.2636, 0.2636]], "relaxed_in": "r²SCAN", "starting_structure": "a measured one from the Crystallography Open Database"}, "values": {"binding_energy_from_the_valence_band_top_eV": 46.47, "counted_from": "the valence band's top"}, "ground_state": {"method": "r²SCAN", "program": "dft", "energy_above_hull_meV_per_atom": 0, "magnetic_order": "none"}, "notes_on_the_results": {"notes": ["The same calculation in plain r²SCAN gives 48.54 eV. Part of that difference is the core's own, and alike in all of the element's crystals."]}, "run_times": {"this_property": ["HSE06 single point (14 atoms, 32 k-points): 8 s on 16 vCPUs (AMD EPYC).", "r²SCAN DFPT permittivity and Born charges with their ground state (14 atoms, 4×4×4 k-mesh, 4×4×4 k-mesh for the density and further k-points of its own for the field's response): 11 s on 4 vCPUs (AMD EPYC).", "pydefect, image-charge correction: 2 s on 4 vCPUs (AMD EPYC).", "HSE06 ΔSCF core-level binding energy from a ground state and a spin-polarised core-hole run (112 atoms, 4 k-points): 15 min on 16 vCPUs (AMD EPYC).", "r²SCAN single point (14 atoms, 32 k-points): 5 s on 4 vCPUs (AMD EPYC).", "r²SCAN ΔSCF core-level binding energy from a ground state and a spin-polarised core-hole run (112 atoms, 4 k-points): 42 s on 16 vCPUs (AMD EPYC).", "Together these used 4.1 vCPU-hours."]}}